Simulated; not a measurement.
{"title": "HF turning NH₂ into NH₃, with a second HF as the proton's relay, on GaN(0001), with NH₂ on three in four of the top Ga atoms and NH₃ on the rest", "sort": "an anion's removal by an acid", "process": "chemical etching, by neutral molecules or atoms in a vacuum, with no ions, light or solvent", "equation": "*Ga + *NH₂ + HF(g) + HF(g) → *Ga–F + HF(g) + NH₃(g)", "notation": "A star marks an atom that is bound to the rest of the solid, a dot a dangling bond, and (g) one molecule or atom in the gas.", "surface": "GaN(0001), with NH₂ on three in four of the top Ga atoms and NH₃ on the rest.", "molecules": ["HF, hydrogen fluoride"], "series": [{"series": "A molecule parts over two of the surface's atoms (the etchant: HF; the surface: GaN(0001), with NH₂ on three in four of the top Ga atoms and NH₃ on the rest; the atoms to which its halves are drawn: Ga and NH₂)", "what_changes": "the proton's relay", "here": "HF"}, {"series": "A molecule parts over two of the surface's atoms (the etchant: HF; the proton's relay: HF; the atoms to which its halves are drawn: a cation and NH₂)", "what_changes": "the surface and its site", "here": "GaN(0001), with NH₂ on three in four of the top Ga atoms and NH₃ on the rest; Ga and NH₂"}], "method": {"slab": "The slab was cut from the bulk crystal, with 4 bilayers, and H on three in four of the back's N atoms, which fills its bands. The lowest 2 bilayers and those H are held. The best arrangements from annealing with the learned potential PET-MAD-S were at most 0.01 eV lower in DFT. For this record DFT relaxed all but the 57 held atoms of the slab's 144 (Ga₄₈N₆₀H₃₆), in a periodic cell of 11.01 by 11.01 Å at 120° (1.05 nm²) that is 30 Å high.", "dft": "Plane-wave PAW DFT, with a cutoff of 570 eV (around which the plane waves fade out), a 2×2 mesh of k-points shifted from Γ by 0.5 and 0.5 of a step, Gaussian smearing of 0.01 eV and a dipole correction. Each gas is one molecule in a box, at the same cutoff. Structures were converged on r²SCAN+rVV10's own forces, to 0.03 eV/Å unless a doubt says otherwise, by our optimiser, in which a learned potential only chooses the next point. Each energy is then a single point with a search for lower electronic states, magnetic ones included. The values in HSE06-D3(BJ), rev-vdW-DF2, RPBE and ωB97M-V are such single points on r²SCAN+rVV10's structures, and not those methods' own minima or saddles. RPBE has no dispersion term, so can put a state that dispersion binds, as it does a large adsorbed molecule, far too high.", "search": "Paths were searched with the potential PET-MAD (PET-MAD-S 1.6, learned from r²SCAN without spin), with D3(BJ) added. From 5 choices of reacting atoms it relaxed 178 poses with the bonds half made, tried to climb from 27 of them to saddles, and drove the bonds from 16 other starts, and found 9 paths, repeats included. The choices were of these sorts: over two bonded atoms; over two atoms that aren't bonded. 3 of the lowest paths were then tried in DFT. The record gives one that runs downhill from the gas if there is one, and otherwise the lowest, preferring those without side reactions. Each saddle has a negative curvature in DFT, and was followed down on both sides. A lower path, or another reaction altogether, may exist. Any barrier between the gas and the path's start wasn't searched for in DFT. Beside those counts, a second search from 39 new starts, with another learned potential, offered DFT no further path. The lowest product was also sought by a second search, from new starts.", "zero_point_terms": "They are harmonic, from the vibrations of 17 atoms at and around the reacting bonds, with all the others held.", "warnings": "The optimiser's points go through the program's interface for dynamics, which can warn of a trajectory's energy whenever the search jumps to an unrelated structure. A real change of electronic state at a given structure shows against its single point, and is then listed as a doubt."}, "known_errors": ["This sort of step hasn't been checked against measurements. Where 17 saddles from the same search were set against experiments, mostly for small molecules on silicon and metals, r²SCAN+rVV10's energy from the gas was off by 0.38 eV on average (70% of their mean size), and too low in 16.", "In a random 44 steps with a whole barrier, a harder search from another seed moved that by a mean 0.04 eV (3%), and lowered no highest saddle by over 0.05 eV, but in two it found only a barrier 0.3 or 0.5 eV (5 or 48%) higher. Of eight with a partial or stray path, it lowered one by 1.05 eV (75% of those barriers' mean). Of 11 with no barrier, it gave a saddle in one. ", "Energies are electronic ones, extrapolated to no smearing, with no zero-point, thermal or entropy terms and no spin–orbit coupling. They hold for this slab and coverage, and the slab's size wasn't varied for this case."], "doubts": ["The slab is undoped, so the field of the crystal's spontaneous polarisation isn't screened by carriers.", "Some of these results are doubtful; see the notes after them."], "reacting_bonds": {"mechanism_searched": "The molecule's F goes to Ga. Its H goes to NH₂, which leaves as NH₃. The proton goes by way of a second HF, which takes it and gives up one of its own.", "site_and_mechanism": "over two atoms that aren't bonded", "bonds_to_form": ["Ga86–F145", "F147–H146", "N133–H148"], "bonds_to_break": ["F145–H146", "F147–H148"], "bonds_free_to_break_or_stay": ["N133–Ga93"]}, "outcome": "Two saddles were found on the path.", "values": [{"quantity": "barrier, for a later part of the step", "definition": "The energy of saddle 2 less that of the path's start. It's the path's largest rise from a minimum to a later saddle.", "eV": {"r²SCAN+rVV10": 1.35, "HSE06-D3(BJ)": 1.43, "rev-vdW-DF2": 1.47, "RPBE": 1.79, "ωB97M-V": 1.36}, "agreement": "The slab's 4 methods with dispersion span 0.12 eV, or 9% of r²SCAN+rVV10's value.", "zero_point_term_to_add_eV": {"r²SCAN+rVV10": 0.04}}, {"quantity": "saddle's energy from the gas, for a later part of the step", "definition": "The energy of saddle 2 less that of the reactants apart. It's negative where the saddle lies below the gas's level.", "eV": {"r²SCAN+rVV10": -0.47, "HSE06-D3(BJ)": -0.27, "rev-vdW-DF2": -0.22, "RPBE": 0.7, "ωB97M-V": -0.21}, "agreement": "The slab's 4 methods with dispersion agree on the sign, and span 0.26 eV, or 55% of r²SCAN+rVV10's value. RPBE, without dispersion, has the opposite sign to r²SCAN+rVV10.", "zero_point_term_to_add_eV": {"r²SCAN+rVV10": 0.28}}, {"quantity": "reverse barrier, for a part of the step", "definition": "The energy of saddle 2 less that of the path's end. It's the largest such rise on the way back from the path's end.", "eV": {"r²SCAN+rVV10": 0.27, "HSE06-D3(BJ)": 0.18, "rev-vdW-DF2": 0.16, "RPBE": 0.04, "ωB97M-V": 0.27}, "agreement": "The slab's 4 methods with dispersion span 0.11 eV, or 41% of r²SCAN+rVV10's value.", "zero_point_term_to_add_eV": {"r²SCAN+rVV10": -0.02}}, {"quantity": "reaction energy", "definition": "The energy of the products apart less that of the reactants apart. It's negative where the step releases energy. The surface after was relaxed from this path's end, and may not be in its lowest form.", "eV": {"r²SCAN+rVV10": -1.29, "HSE06-D3(BJ)": -1.15, "rev-vdW-DF2": -1.25, "RPBE": -1.54, "ωB97M-V": -1.24}, "agreement": "The slab's 4 methods with dispersion agree on the sign, and span 0.14 eV, or 11% of r²SCAN+rVV10's value. RPBE, without dispersion, has the same sign as r²SCAN+rVV10.", "zero_point_term_to_add_eV": {"r²SCAN+rVV10": 0.01}}, {"quantity": "reaction energy before anything leaves", "definition": "The energy of the path's end less that of the reactants apart.", "eV": {"r²SCAN+rVV10": -0.74, "HSE06-D3(BJ)": -0.45, "rev-vdW-DF2": -0.38, "RPBE": 0.66, "ωB97M-V": -0.49}, "agreement": "The slab's 4 methods with dispersion agree on the sign, and span 0.36 eV, or 49% of r²SCAN+rVV10's value. RPBE, without dispersion, has the opposite sign to r²SCAN+rVV10.", "zero_point_term_to_add_eV": {"r²SCAN+rVV10": 0.3}}, {"quantity": "desorption energy of what leaves", "definition": "The energy of the products apart less that of the path's end. It includes the surface's relaxation afterwards, and no barrier to it was searched for.", "eV": {"r²SCAN+rVV10": -0.54, "HSE06-D3(BJ)": -0.7, "rev-vdW-DF2": -0.87, "RPBE": -2.2, "ωB97M-V": -0.75}, "agreement": "The slab's 4 methods with dispersion agree on the sign, and span 0.33 eV, or 61% of r²SCAN+rVV10's value. RPBE, without dispersion, has the same sign as r²SCAN+rVV10.", "zero_point_term_to_add_eV": {"r²SCAN+rVV10": -0.29}}], "rate_constants": {"about": "log₁₀ of rates in s⁻¹ over one saddle at one site, by harmonic transition-state theory. Each takes its method's energies, and r²SCAN+rVV10's quantum vibrations of the atoms that the zero-point terms cover, with those under 50 cm⁻¹ raised to that. The spread is that of the methods with dispersion. It isn't the whole error, since tunnelling, other paths, anharmonic motion and the other atoms' entropy are left out. None is given where a barrier is too low for the theory, or from a molecule that the method binds by under 3kT. They haven't been checked against measurements, and aren't rates of growth or etching.", "tables": [{"of": "From the path's start over saddle 2. That saddle is only a later part's, and an earlier one may lie higher.", "rates": [{"celsius": 25, "log10_per_second": {"r²SCAN+rVV10": -11.1, "HSE06-D3(BJ)": -12.5, "rev-vdW-DF2": -13.1, "RPBE": -18.5, "ωB97M-V": -11.3}, "spread_in_decades": 2.0}, {"celsius": 250, "log10_per_second": {"r²SCAN+rVV10": -1.0, "HSE06-D3(BJ)": -1.8, "rev-vdW-DF2": -2.2, "RPBE": -5.2, "ωB97M-V": -1.1}, "spread_in_decades": 1.2}, {"celsius": 600, "log10_per_second": {"r²SCAN+rVV10": 4.3, "HSE06-D3(BJ)": 3.9, "rev-vdW-DF2": 3.6, "RPBE": 1.8, "ωB97M-V": 4.3}, "spread_in_decades": 0.7}]}]}, "states": {"about": "All of these are r²SCAN+rVV10's, unless a key names another method. An atom's number is its place in the cell, and a bonded neighbour is any atom within about 1.3 times the sum of the covalent radii, which at a saddle can be a mere contact. Energies count from the surface before the step, with any arriving gas far away. An imaginary wavenumber is from DFT's curvature along a direction that the optimiser's model gave, so its size is a lower limit. Stiff vibrations are the harmonic ones above 1300 cm⁻¹, of the atoms around the reacting bonds alone. A slab's gap and edges are those of the whole thin slab at its k-points, surface states and underside included, so they aren't the material's own. Those points omit Γ, so they can overstate even the slab's gap, and serve only to compare states. Where a molecule has no bound empty level, its LUMO is a state of its box. The dipole is the whole cell's, and is positive where its positive end is on top.", "in_order": [{"state": "the surface before the step", "is": "a minimum", "lengths_Å": {"N133–Ga93": 1.92}, "stiff_vibrations_per_cm": [1530, 1610, 3461, 3484, 3523, 3579], "bonded_neighbours_Å": {"Ga86": "N110 1.91, N77 1.94, N73 1.95, N74 1.96", "Ga93": "N133 1.92, N77 1.94, N81 1.95, N80 1.95", "N133": "H134 1.02, H135 1.02, Ga93 1.92"}, "bader_charges_e": {"Ga86": 1.69, "Ga93": 1.67, "N133": -1.3}, "gap_eV": {"r²SCAN+rVV10": 3.07, "HSE06-D3(BJ)": 3.78}, "band_edges_from_the_vacuum_eV": {"r²SCAN+rVV10": {"highest_filled": -5.35, "lowest_empty": -2.28}, "HSE06-D3(BJ)": {"highest_filled": -5.89, "lowest_empty": -2.11}}, "dipole_e_Å": -0.53}, {"state": "the first arriving gas", "is": "a molecule of HF", "lengths_Å": {"F145–H146": 0.92}, "stiff_vibrations_per_cm": [4095], "bonded_neighbours_Å": {"F145": "H146 0.92", "H146": "F145 0.92"}, "bader_charges_e": {"F145": -0.72, "H146": 0.72}, "homo_lumo_gap_eV": {"r²SCAN+rVV10": 9.73, "HSE06-D3(BJ)": 10.74}}, {"state": "the second arriving gas", "is": "a molecule of HF", "lengths_Å": {"F147–H148": 0.92}, "stiff_vibrations_per_cm": [4095], "bonded_neighbours_Å": {"F147": "H148 0.92", "H148": "F147 0.92"}, "bader_charges_e": {"F147": -0.72, "H148": 0.72}, "homo_lumo_gap_eV": {"r²SCAN+rVV10": 9.73, "HSE06-D3(BJ)": 10.74}}, {"state": "the path's start", "is": "a minimum", "energy_eV": -1.82, "lengths_Å": {"Ga86–F145": 4.54, "F147–H146": 1.39, "N133–H148": 1.05, "F145–H146": 0.99, "F147–H148": 1.56, "N133–Ga93": 1.99}, "bonded_neighbours_Å": {"Ga86": "N110 1.89, N73 1.95, N77 1.95, N74 1.96", "Ga93": "N77 1.92, N81 1.92, N80 1.93, N133 1.99", "N133": "H135 1.03, H134 1.03, H148 1.05, Ga93 1.99", "F145": "H146 0.99", "H146": "F145 0.99", "F147": "none", "H148": "N133 1.05"}, "bader_charges_e": {"Ga86": 1.68, "Ga93": 1.68, "N133": -1.31, "F145": -0.8, "H146": 0.74, "F147": -0.8, "H148": 0.52, "sum over the atoms from the gas": -0.34}, "gap_eV": {"r²SCAN+rVV10": 3.03, "HSE06-D3(BJ)": 3.77}, "dipole_e_Å": -1.23}, {"state": "saddle 1", "is": "a saddle", "energy_eV": -1.59, "lengths_Å": {"Ga86–F145": 4.32, "F147–H146": 1.16, "N133–H148": 1.03, "F145–H146": 1.12, "F147–H148": 1.72, "N133–Ga93": 1.99}, "angles_deg": {"H146–F145–Ga86": 116, "F145–H146–F147": 165, "H148–F147–H146": 80, "F147–H148–N133": 153, "Ga93–N133–H148": 125}, "imaginary_wavenumber_per_cm": 108, "bonded_neighbours_Å": {"Ga86": "N110 1.89, N77 1.95, N73 1.95, N74 1.96", "Ga93": "N77 1.92, N81 1.92, N80 1.93, N133 1.99", "N133": "H134 1.03, H135 1.03, H148 1.03, Ga93 1.99", "F145": "H146 1.12", "H146": "F145 1.12, F147 1.16", "F147": "H146 1.16", "H148": "N133 1.03"}, "bader_charges_e": {"Ga86": 1.68, "Ga93": 1.69, "N133": -1.27, "F145": -0.8, "H146": 0.72, "F147": -0.8, "H148": 0.49}, "gap_eV": {"r²SCAN+rVV10": 3.06, "HSE06-D3(BJ)": 3.78}, "dipole_e_Å": -1.27}, {"state": "intermediate 1", "is": "a minimum", "energy_eV": -1.8, "lengths_Å": {"Ga86–F145": 4.43, "F147–H146": 1.0, "N133–H148": 1.04, "F145–H146": 1.37, "F147–H148": 2.47, "N133–Ga93": 1.97}}, {"state": "saddle 2", "is": "a saddle", "energy_eV": -0.47, "lengths_Å": {"Ga86–F145": 2.71, "F147–H146": 1.0, "N133–H148": 1.01, "F145–H146": 1.35, "F147–H148": 2.12, "N133–Ga93": 1.99}, "angles_deg": {"H146–F145–Ga86": 160, "F145–H146–F147": 164, "H148–F147–H146": 56, "F147–H148–N133": 157, "Ga93–N133–H148": 111}, "imaginary_wavenumber_per_cm": 113, "bonded_neighbours_Å": {"Ga86": "N110 1.90, N77 1.96, N74 1.97, N73 1.98", "Ga93": "N77 1.92, N81 1.92, N80 1.95, N133 1.99", "N133": "H148 1.01, H134 1.03, H135 1.03, Ga93 1.99", "F145": "none", "H146": "F147 1.00", "F147": "H146 1.00", "H148": "N133 1.01"}, "bader_charges_e": {"Ga86": 1.7, "Ga93": 1.7, "N133": -1.25, "F145": -0.83, "H146": 0.73, "F147": -0.8, "H148": 0.45}, "gap_eV": {"r²SCAN+rVV10": 3.05, "HSE06-D3(BJ)": 3.78}, "dipole_e_Å": -0.91}, {"state": "the path's end", "is": "a minimum", "energy_eV": -0.74, "lengths_Å": {"Ga86–F145": 2.22, "F147–H146": 0.99, "N133–H148": 1.01, "F145–H146": 1.38, "F147–H148": 2.07, "N133–Ga93": 2.04}, "bonded_neighbours_Å": {"Ga86": "N110 1.92, N77 1.97, N74 1.97, N73 2.00, F145 2.22", "Ga93": "N77 1.93, N81 1.93, N80 1.97, N133 2.04, F145 2.28", "N133": "H148 1.01, H135 1.03, H134 1.03, Ga93 2.04", "F145": "Ga86 2.22, Ga93 2.28, Ga90 2.31", "H146": "F147 0.99", "F147": "H146 0.99", "H148": "N133 1.01"}, "bader_charges_e": {"Ga86": 1.75, "Ga93": 1.74, "N133": -1.23, "F145": -0.83, "H146": 0.73, "F147": -0.79, "H148": 0.41}, "gap_eV": {"r²SCAN+rVV10": 3.07, "HSE06-D3(BJ)": 3.78}, "dipole_e_Å": -0.63, "other_bonds_since_the_reactants": "Ga90–F145 and Ga93–F145 formed"}, {"state": "the surface after the step", "is": "a minimum", "lengths_Å": {"Ga86–F145": 3.6}, "stiff_vibrations_per_cm": [1582, 3478, 3552], "bonded_neighbours_Å": {"Ga86": "N110 1.91, N77 1.95, N73 1.95, N74 1.95", "Ga93": "F145 1.85, N77 1.92, N81 1.92, N80 1.92", "F145": "Ga93 1.85"}, "bader_charges_e": {"Ga86": 1.68, "Ga93": 1.76, "F145": -0.8}, "gap_eV": {"r²SCAN+rVV10": 3.07, "HSE06-D3(BJ)": 3.78}, "band_edges_from_the_vacuum_eV": {"r²SCAN+rVV10": {"highest_filled": -5.55, "lowest_empty": -2.48}, "HSE06-D3(BJ)": {"highest_filled": -6.11, "lowest_empty": -2.33}}, "dipole_e_Å": -0.65, "other_bonds_since_the_reactants": "Ga93–F145 formed"}, {"state": "the first leaving gas", "is": "a molecule of HF", "lengths_Å": {"F147–H146": 0.92}, "stiff_vibrations_per_cm": [4095], "bonded_neighbours_Å": {"H146": "F147 0.92", "F147": "H146 0.92"}, "bader_charges_e": {"H146": 0.72, "F147": -0.72}, "homo_lumo_gap_eV": {"r²SCAN+rVV10": 9.74, "HSE06-D3(BJ)": 10.74}}, {"state": "the second leaving gas", "is": "a molecule of NH₃", "lengths_Å": {"N133–H148": 1.01}, "stiff_vibrations_per_cm": [1669, 1669, 3475, 3591, 3592], "bonded_neighbours_Å": {"N133": "H134 1.01, H135 1.01, H148 1.01", "H148": "N133 1.01"}, "bader_charges_e": {"N133": -1.05, "H148": 0.35}, "homo_lumo_gap_eV": {"r²SCAN+rVV10": 6.23, "HSE06-D3(BJ)": 6.76}}]}, "structures": {"about": "Positions in Å of the reacting groups and the atoms that hold them, with the vacuum along +z. The minima and saddles are r²SCAN+rVV10's. The slab is periodic in its plane, so two bonded atoms may be printed a cell apart.", "the path's start": "N73 -1.84 6.36 14.73; N74 -1.83 9.53 14.75; N77 0.92 7.94 14.73; N80 3.67 9.53 14.71; N81 0.92 11.12 14.75; Ga86 -0.91 7.93 15.41; Ga90 -0.93 11.13 15.33; Ga93 1.83 9.52 15.31; N110 -0.79 7.74 17.29; N133 2.04 9.40 17.28; H134 2.14 8.39 17.50; H135 2.93 9.85 17.53; F145 -1.87 9.18 19.67; H146 -0.95 9.51 19.54; F147 0.29 9.98 19.11; H148 1.32 9.72 17.97", "saddle 1": "N73 -1.84 6.35 14.74; N74 -1.82 9.53 14.75; N77 0.91 7.94 14.73; N80 3.67 9.53 14.71; N81 0.92 11.13 14.75; Ga86 -0.92 7.93 15.42; Ga90 -0.92 11.13 15.33; Ga93 1.83 9.53 15.30; N110 -0.86 7.70 17.29; N133 2.04 9.46 17.28; H134 1.98 8.48 17.59; H135 3.01 9.78 17.46; F145 -0.38 9.56 19.38; H146 0.47 10.26 19.52; F147 1.36 10.99 19.37; H148 1.50 10.03 17.95", "saddle 2": "N73 -1.86 6.33 14.72; N74 -1.80 9.53 14.80; N77 0.90 7.95 14.77; N80 3.68 9.54 14.69; N81 0.92 11.12 14.78; Ga86 -0.93 7.90 15.48; Ga90 -0.92 11.15 15.39; Ga93 1.84 9.53 15.34; N110 -1.06 7.27 17.27; N133 2.34 9.47 17.27; H134 2.24 8.48 17.56; H135 3.29 9.82 17.44; F145 -0.09 9.50 17.51; H146 0.17 9.92 18.77; F147 0.53 10.40 19.57; H148 1.67 9.97 17.84", "the path's end": "N73 -1.84 6.35 14.74; N74 -1.83 9.53 14.76; N77 0.91 7.94 14.75; N80 3.66 9.54 14.72; N81 0.93 11.13 14.76; Ga86 -0.91 7.95 15.50; Ga90 -0.91 11.12 15.40; Ga93 1.81 9.53 15.38; N110 -1.09 7.33 17.32; N133 2.38 9.45 17.34; H134 2.29 8.45 17.59; H135 3.34 9.79 17.49; F145 0.00 9.51 16.78; H146 -0.02 9.51 18.16; F147 0.07 9.61 19.13; H148 1.77 9.93 17.99"}, "notes_on_the_results": {"doubts": ["At the path's start F147–H148 parted already. No saddle was located for that, and one may lie higher.", "What leaves is still bonded at the path's end (Ga93–N133), yet its leaving costs little or nothing. The surface's rearrangement afterwards probably hides that cost, so the desorption energy and the largest rise may be far too low.", "One of the potential's lowest adsorbed complexes reacted as DFT relaxed it, by this step or another, so there may be a way with no barrier."]}, "run_times": ["search for the step's paths with the learned potential PET-MAD and D3(BJ) (148 atoms): 7,735 s on 16 vCPUs (AMD EPYC).", "starts for a second search with the learned potential PET-MAD and D3(BJ) (148 atoms): 508 s on 8 vCPUs (AMD EPYC).", "searches for saddles and their ends with a learned potential, and not DFT (148 atoms): 268 s on one shared H100.", "r²SCAN+rVV10 relaxation, with the learned potential PET-MAD choosing the steps, 13 runs (142 to 148 atoms): 75 to 996 s each on 16 vCPUs (AMD EPYC, Intel Xeon).", "r²SCAN+rVV10 single point, with a search for lower electronic states, 18 runs (142 to 148 atoms): 122 to 349 s each on 16 vCPUs (AMD EPYC, AMD EPYC 9755, Intel Xeon, Intel Xeon 6975P-C).", "r²SCAN+rVV10 relaxation of a molecule in the DFT code, with the learned potential PET-MAD choosing the steps, 4 runs (2 to 4 atoms): 11 to 22 s each on 8 vCPUs (AMD EPYC, Intel Xeon).", "r²SCAN+rVV10 single point of a molecule in the DFT code, with a search for lower electronic states, 4 runs (2 to 4 atoms): 17 to 28 s each on 8 vCPUs (AMD EPYC, Intel Xeon).", "r²SCAN+rVV10 search for saddles and their ends in the DFT code, with the learned potential PET-MAD choosing the steps (148 atoms): 3,169 s on 16 vCPUs (AMD EPYC).", "search for the lowest product with the learned potential PET-MAD and D3(BJ), 2 runs (146 to 148 atoms): 321 to 655 s each on 16 vCPUs (AMD EPYC).", "first guesses at the step's saddles with the learned potential PET-MAD and D3(BJ) (146 atoms): 298 s on 16 vCPUs (Intel Xeon).", "relaxations with a learned potential, and not DFT (142 atoms): 37 s on one shared H100.", "checks of the proposed structures with the learned potential PET-MAD and D3(BJ) (146 atoms): 31 s on 8 vCPUs (AMD EPYC).", "relaxations with the learned potential PET-MAD and D3(BJ) (142 atoms): 47 s on 8 vCPUs (Intel Xeon).", "rev-vdW-DF2 single point, with a search for lower electronic states, 2 runs (142 to 144 atoms): 135 to 237 s each on 16 vCPUs (Intel Xeon).", "RPBE single point, with a search for lower electronic states, 2 runs (142 to 144 atoms): 123 to 271 s each on 16 vCPUs (Intel Xeon).", "HSE06-D3(BJ) single point, with a search for lower electronic states, 2 runs (142 to 144 atoms): 1,010 to 2,307 s each on 16 vCPUs (Intel Xeon).", "ωB97M-V single point, with a search for lower electronic states, 2 runs (142 to 144 atoms): 3,332 to 10,722 s each on 16 vCPUs (Intel Xeon).", "rev-vdW-DF2 single point of a molecule in the DFT code, with a search for lower electronic states, 3 runs (2 to 4 atoms): 9 to 10 s each on 8 vCPUs (AMD EPYC).", "RPBE single point of a molecule in the DFT code, with a search for lower electronic states, 3 runs (2 to 4 atoms): 5 to 7 s each on 8 vCPUs (AMD EPYC).", "HSE06-D3(BJ) single point of a molecule in the DFT code, with a search for lower electronic states, 3 runs (2 to 4 atoms): 10 to 12 s each on 8 vCPUs (AMD EPYC).", "ωB97M-V single point of a molecule in the DFT code, with a search for lower electronic states, 3 runs (2 to 4 atoms): 28 to 30 s each on 8 vCPUs (AMD EPYC).", "rev-vdW-DF2 single points on 5 structures in the DFT code, with a search for lower electronic states (148 atoms): 1,144 s on 16 vCPUs (Intel Xeon).", "RPBE single points on 5 structures in the DFT code, with a search for lower electronic states (148 atoms): 972 s on 16 vCPUs (Intel Xeon).", "HSE06-D3(BJ) single points on 5 structures in the DFT code, with a search for lower electronic states (148 atoms): 4,792 s on 16 vCPUs (AMD EPYC).", "a run of the DFT code that needed more memory (148 atoms): 10,969 s on 16 vCPUs (AMD EPYC).", "ωB97M-V single points on 5 structures in the DFT code, with a search for lower electronic states (148 atoms): 331 s on one H100.", "r²SCAN+rVV10 force constants by finite differences in the DFT code, 6 runs (142 to 148 atoms): 1,047 to 5,936 s each on 16 vCPUs (AMD EPYC, Intel Xeon).", "r²SCAN+rVV10 force constants by finite differences in the DFT code, 3 runs (2 to 4 atoms): 23 to 42 s each on 8 vCPUs (AMD EPYC)."]}